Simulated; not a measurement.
{"material": "amorphous SiO₂/largely crystalline HfO₂ with an oxide layer of 50% Li and 50% Mg", "family": "dipole layers between amorphous silica and largely crystalline hafnia", "design": {"dopant": "Li", "codopant": "Mg", "share": 50}, "added_cations_1e14_per_cm2": {"Li": 3.63, "Mg": 3.63}, "method": "Learned potentials made this structure. NEP89 quenched the two films, and PET-MAD relaxed them, and then, with every mass set to 25 u, melted the middle of the stack at 5000 K, held it at 3200 K for 4.5 ps, cooled it to 1400 K in 9 ps and then to 100 K, and relaxed it. r²SCAN at 500 eV (PAW, Γ point, dipole correction) then relaxed it for up to 12 steps, towards 0.12 eV/Å. Atoms tagged 0 stayed where the potentials put them, and those tagged 2 moved as one body. The undoped stacks' and crystalline oxides' values were calculated beforehand in the DFT code, with the same PAW files. A threshold shift is the vacuum step of a blank, which is the same stack with a layer of HfO₂, less this stack's.", "check_against_measurements": "This method missed its check: for six elements, differences between mean shifts were 0.32 V off, where 0.25 was allowed and predicting no change gives 0.44. That supports a large change's direction, and not its size. The other quantities are unchecked. No measured shift was compared for Li.", "limits": "There is no silicon channel, gate metal or fixed charge, and the layer was put at the interface by hand. The potentials have no explicit long-range electrostatics. PET-MAD's energies favour large dipoles more than r²SCAN's do, so it probably exaggerates differences between layers. The slab's free faces can set its gap. The melt's height is fixed by an assumed volume for each oxide, which the added thickness mostly repeats.", "note": "This is one small glass. Its step scatters from glass to glass by 0.6 to 1.2 V, depending on the layer, so only the mean of many is a prediction. A state's shares are as the DFT code divides it among the atoms, and another division would give other shares.", "zero_of_the_shifts": "The blank only adds HfO₂ to HfO₂, which should shift nothing, yet its vacuum step lies 0.26 ± 0.05 V from that of the stack with no layer, for an unknown cause. So the zero of these shifts is unsure by about that much, and those from the blank were mostly more negative than the measured ones.", "threshold_shift_of_all_cells_V": {"mean": -0.678, "standard_error": 0.085, "cells": 128, "mean_from_the_stack_with_no_layer": -0.414}, "r2SCAN": {"vacuum_step_hafnia_less_silica_eV": -0.397, "slab_gap_eV": 3.75, "highest_filled_state_shares": {"Si": 0.05, "O": 0.93, "Hf": 0.0, "Li": 0.01, "Mg": 0.0}, "lowest_empty_state_shares": {"Si": 0.0, "O": 0.4, "Hf": 0.49, "Li": 0.0, "Mg": 0.11}, "threshold_shift_V": -1.131, "largest_force_left_eV_per_angstrom": 0.479, "dopants": {"Li": {"effective_coordination_number": 2.68, "oxygen_bond_angstrom": 1.954, "share_of_its_oxygens_on_Si": 0.9, "share_of_its_oxygens_on_Hf": 0.3}, "Mg": {"effective_coordination_number": 4.29, "oxygen_bond_angstrom": 2.068, "share_of_its_oxygens_on_Si": 0.33, "share_of_its_oxygens_on_Hf": 0.83}}, "Si_O_Si_bridges": 41, "oxygens_on_one_Si": 14, "O_O_bonds": 0}, "structure_from_the_learned_potentials": {"cell_angstrom": [10.5, 10.5, 28.0], "elements": "Si O O O O O O O O O Si O Si O O Si Si Si O O O O Si O O O O O Si O O Si O O O Si Si O O O O O O O O Si O Si O O Si Si Si O Si Si Si Si O O Si O O Si O O O Si O O Si O O O Hf Hf Hf O O Hf Hf O O O O Hf O O O Hf O O Hf O O O Hf O O Hf Hf Hf O Hf O O O O Hf O Hf O O O Hf Hf O O O O Hf O Hf O Hf O O O O Hf O O O O O O O Hf O O O O Hf Hf O Li Li O Mg Li O O Li Mg O Mg Mg O", "tags": "10111111100010110000100100100100111111000100100010111111100011001100011121121111111122221112121212122121122122222111212221212212122211211121122211111111111111", "positions_angstrom": [[7.744, 4.702, 13.678], [1.604, 3.578, 8.739], [9.098, 1.539, 9.8], [9.615, 4.299, 9.491], [0.496, 4.051, 16.992], [8.151, 9.709, 9.981], [6.959, 0.111, 12.392], [5.818, 4.431, 10.153], [5.677, 9.287, 10.571], [5.848, 6.997, 9.102], [1.526, 3.075, 7.206], [8.261, 9.441, 5.475], [10.243, 1.074, 13.847], [1.726, 1.472, 7.141], [10.076, 7.055, 11.88], [1.005, 6.801, 11.152], [8.939, 3.014, 6.121], [4.393, 4.19, 7.148], [9.164, 0.213, 7.598], [5.529, 4.785, 6.09], [4.41, 0.987, 10.728], [5.599, 0.946, 6.304], [9.341, 0.075, 5.98], [8.911, 10.012, 17.69], [7.541, 5.536, 7.659], [2.897, 3.779, 6.542], [5.333, 5.485, 15.788], [0.413, 10.182, 5.718], [8.28, 0.438, 8.918], [2.072, 7.368, 12.253], [4.138, 5.215, 8.381], [7.196, 8.347, 6.107], [1.28, 5.273, 10.739], [7.632, 8.053, 11.95], [0.728, 0.029, 10.221], [10.379, 1.292, 10.8], [1.54, 9.288, 9.571], [3.89, 6.234, 13.731], [1.435, 9.415, 7.958], [3.192, 10.084, 6.07], [8.231, 4.339, 5.418], [9.911, 0.865, 12.282], [5.116, 2.912, 7.844], [6.744, 0.899, 8.633], [8.344, 6.681, 9.87], [7.1, 5.345, 6.1], [7.702, 2.66, 7.145], [7.386, 6.855, 8.603], [3.042, 9.292, 10.167], [7.171, 6.848, 5.419], [0.566, 4.004, 9.955], [4.97, 5.744, 9.734], [1.965, 0.313, 15.526], [7.889, 3.098, 13.554], [4.43, 10.104, 9.91], [8.539, 6.792, 11.484], [7.159, 9.47, 11.276], [1.708, 10.411, 6.702], [7.702, 8.119, 7.637], [9.097, 1.572, 5.329], [4.796, 5.007, 14.318], [2.989, 4.395, 16.605], [4.488, 10.1, 8.299], [6.295, 1.896, 7.442], [0.967, 7.816, 9.883], [3.049, 9.664, 15.438], [5.653, 8.899, 6.125], [4.717, 10.113, 6.69], [10.487, 3.394, 6.632], [0.699, 2.671, 10.93], [3.724, 7.224, 12.409], [4.19, 6.397, 11.027], [4.662, 5.955, 22.67], [0.755, 5.766, 19.052], [7.02, 1.452, 14.497], [6.101, 9.458, 21.144], [10.368, 0.638, 18.402], [1.018, 0.082, 14.189], [6.19, 2.706, 15.792], [8.523, 9.168, 15.891], [1.673, 7.705, 18.509], [3.82, 3.719, 14.421], [3.662, 2.705, 18.404], [6.196, 6.404, 18.587], [2.22, 5.957, 22.619], [0.85, 2.457, 21.138], [9.912, 9.457, 22.67], [4.986, 0.708, 20.852], [6.105, 4.835, 13.388], [4.313, 2.585, 16.388], [1.457, 7.167, 16.598], [10.235, 7.707, 20.856], [7.06, 6.274, 16.759], [4.987, 7.706, 20.857], [4.612, 0.664, 17.12], [10.236, 4.208, 20.854], [1.548, 3.722, 15.17], [2.22, 2.458, 22.612], [3.163, 9.095, 18.656], [8.766, 4.206, 22.247], [6.103, 2.457, 21.149], [9.564, 3.913, 18.495], [9.912, 5.957, 22.67], [10.264, 6.556, 15.595], [4.611, 7.918, 16.691], [4.986, 4.206, 20.856], [2.262, 0.705, 20.657], [8.812, 2.072, 18.436], [0.851, 5.958, 21.144], [2.22, 9.461, 22.617], [3.514, 4.205, 22.245], [7.471, 2.46, 22.626], [7.514, 4.203, 20.663], [5.186, 0.614, 14.267], [5.078, 9.684, 15.774], [2.253, 4.237, 18.468], [7.514, 0.712, 20.663], [0.856, 2.58, 19.049], [7.513, 7.707, 20.662], [4.661, 9.456, 22.668], [3.514, 0.705, 22.242], [6.963, 0.142, 16.14], [6.1, 5.956, 21.146], [3.272, 6.292, 18.48], [3.515, 7.705, 22.246], [7.471, 9.46, 22.617], [0.917, 5.386, 14.444], [2.264, 4.209, 20.658], [0.63, 9.397, 19.101], [8.765, 7.706, 22.246], [9.914, 2.456, 22.667], [10.235, 0.706, 20.852], [8.877, 7.327, 16.902], [2.607, 1.821, 15.508], [4.661, 2.454, 22.671], [5.976, 9.515, 19.013], [9.973, 8.247, 14.703], [4.814, 7.886, 18.631], [7.471, 5.958, 22.619], [6.829, 8.179, 15.626], [8.184, 4.808, 17.566], [2.263, 7.707, 20.662], [0.851, 9.457, 21.142], [8.766, 0.706, 22.247], [8.943, 0.52, 14.67], [6.673, 4.112, 11.659], [7.955, 4.116, 9.064], [8.165, 5.376, 12.209], [4.918, 10.445, 12.477], [4.714, 2.714, 9.99], [4.337, 8.624, 12.812], [0.212, 2.537, 14.301], [0.996, 8.674, 13.594], [3.438, 6.378, 16.342], [0.998, 0.404, 16.83], [3.622, 0.578, 18.877], [7.248, 0.415, 18.193], [8.328, 5.535, 14.921]]}, "structure_after_r2SCAN": {"cell_angstrom": [10.5, 10.5, 28.0], "elements": "Si O O O O O O O O O Si O Si O O Si Si Si O O O O Si O O O O O Si O O Si O O O Si Si O O O O O O O O Si O Si O O Si Si Si O Si Si Si Si O O Si O O Si O O O Si O O Si O O O Hf Hf Hf O O Hf Hf O O O O Hf O O O Hf O O Hf O O O Hf O O Hf Hf Hf O Hf O O O O Hf O Hf O O O Hf Hf O O O O Hf O Hf O Hf O O O O Hf O O O O O O O Hf O O O O Hf Hf O Li Li O Mg Li O O Li Mg O Mg Mg O", "tags": "10111111100010110000100100100100111111000100100010111111100011001100011121121111111122221112121212122121122122222111212221212212122211211121122211111111111111", "positions_angstrom": [[7.591, 4.531, 13.37], [1.604, 3.578, 8.739], [9.092, 1.589, 9.708], [9.651, 4.352, 9.474], [0.285, 3.73, 16.672], [8.099, 9.729, 9.999], [6.808, 0.012, 12.397], [5.77, 4.39, 10.181], [5.582, 9.264, 10.606], [5.848, 6.997, 9.102], [1.526, 3.075, 7.206], [8.261, 9.441, 5.475], [9.945, 0.78, 13.669], [1.726, 1.472, 7.141], [10.082, 7.022, 11.822], [1.027, 6.794, 11.152], [8.939, 3.014, 6.121], [4.393, 4.19, 7.148], [9.164, 0.213, 7.598], [5.529, 4.785, 6.09], [4.404, 1.04, 10.661], [5.599, 0.946, 6.304], [9.341, 0.075, 5.98], [8.646, 9.732, 17.288], [7.541, 5.536, 7.659], [2.897, 3.779, 6.542], [5.209, 5.095, 15.608], [0.413, 10.182, 5.718], [8.28, 0.438, 8.918], [2.097, 7.372, 12.258], [4.138, 5.215, 8.381], [7.196, 8.347, 6.107], [1.339, 5.269, 10.737], [7.609, 8.002, 11.911], [0.716, 0.071, 10.164], [10.326, 1.304, 10.737], [1.524, 9.308, 9.572], [3.712, 5.982, 13.695], [1.435, 9.415, 7.958], [3.192, 10.084, 6.07], [8.231, 4.339, 5.418], [9.665, 0.76, 12.09], [5.116, 2.912, 7.844], [6.744, 0.899, 8.633], [8.371, 6.693, 9.831], [7.1, 5.345, 6.1], [7.702, 2.66, 7.145], [7.386, 6.855, 8.603], [3.018, 9.362, 10.211], [7.171, 6.848, 5.419], [0.577, 4.02, 9.962], [4.978, 5.731, 9.749], [1.743, 0.048, 15.216], [7.484, 2.906, 13.216], [4.407, 10.135, 9.88], [8.55, 6.751, 11.445], [7.095, 9.409, 11.261], [1.708, 10.411, 6.702], [7.702, 8.119, 7.637], [9.097, 1.572, 5.329], [4.737, 4.737, 14.102], [2.783, 4.011, 16.152], [4.488, 10.1, 8.299], [6.295, 1.896, 7.442], [1.009, 7.82, 9.891], [2.702, 9.301, 14.969], [5.653, 8.899, 6.125], [4.717, 10.113, 6.69], [10.487, 3.394, 6.632], [0.663, 2.669, 10.942], [3.72, 7.108, 12.471], [4.208, 6.416, 11.041], [4.389, 5.561, 22.287], [0.487, 5.379, 18.682], [6.826, 1.216, 14.347], [5.828, 9.064, 20.76], [10.099, 0.287, 18.075], [0.708, -0.203, 13.952], [6.127, 2.306, 15.826], [8.262, 8.768, 15.567], [1.381, 7.318, 18.153], [3.998, 3.318, 14.018], [3.39, 2.289, 17.943], [5.908, 6.014, 18.303], [1.948, 5.563, 22.235], [0.578, 2.063, 20.755], [9.64, 9.063, 22.286], [4.713, 0.314, 20.469], [5.998, 4.903, 13.097], [4.15, 2.142, 15.919], [1.253, 6.825, 16.225], [9.962, 7.313, 20.472], [6.893, 5.906, 16.536], [4.714, 7.312, 20.473], [4.239, 0.188, 16.653], [9.964, 3.814, 20.471], [1.202, 3.392, 14.911], [1.948, 2.064, 22.228], [2.877, 8.691, 18.313], [8.494, 3.812, 21.864], [5.831, 2.063, 20.765], [9.374, 3.567, 18.22], [9.64, 5.563, 22.286], [10.036, 6.221, 15.276], [4.328, 7.575, 16.314], [4.713, 3.812, 20.472], [1.989, 0.311, 20.273], [8.614, 1.749, 18.118], [0.579, 5.564, 20.76], [1.948, 9.067, 22.233], [3.241, 3.811, 21.861], [7.198, 2.066, 22.242], [7.241, 3.809, 20.28], [4.882, 0.648, 14.116], [4.793, 9.217, 15.25], [2.08, 3.85, 18.067], [7.241, 0.318, 20.28], [0.633, 2.209, 18.678], [7.24, 7.313, 20.279], [4.388, 9.062, 22.284], [3.242, 0.311, 21.858], [6.619, -0.354, 15.748], [5.828, 5.562, 20.762], [3.014, 5.884, 18.091], [3.242, 7.311, 21.862], [7.198, 9.066, 22.233], [0.675, 5.05, 14.095], [1.991, 3.815, 20.274], [0.328, 8.995, 18.71], [8.493, 7.312, 21.862], [9.642, 2.062, 22.284], [9.962, 0.312, 20.468], [8.707, 7.014, 16.646], [2.343, 1.547, 14.999], [4.389, 2.06, 22.287], [5.723, 9.105, 18.63], [9.771, 7.93, 14.435], [4.528, 7.514, 18.263], [7.198, 5.564, 22.235], [6.617, 7.698, 15.29], [8.019, 4.49, 17.303], [1.991, 7.313, 20.278], [0.578, 9.063, 20.759], [8.494, 0.312, 21.863], [8.677, 0.179, 14.465], [6.042, 3.444, 11.769], [7.905, 4.234, 9.412], [8.207, 5.299, 12.059], [4.751, 10.408, 12.376], [4.431, 2.763, 9.797], [4.436, 8.446, 13.052], [-0.216, 2.247, 14.178], [1.162, 8.408, 13.82], [3.197, 6.005, 15.977], [0.926, 0.133, 16.612], [3.218, 0.19, 18.38], [6.898, 0.012, 17.77], [8.178, 5.189, 14.708]]}, "run_times": ["melt and quench of 2 cells with the learned potential PET-MAD, 64 runs (158 atoms): 2,810 to 4,881 s each on 4 vCPUs (AMD EPYC, Intel Xeon).", "r²SCAN relaxation, 128 runs (158 atoms): 86 to 916 s each on 16 vCPUs (AMD EPYC, Intel Xeon).", "HSE06 single point, 4 runs (158 atoms): 367 to 1,049 s each on 16 vCPUs (AMD EPYC, Intel Xeon)."]}